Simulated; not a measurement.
{"formula": "Co2VAl", "space_group": "Fm-3m", "property": "surface energy and work function", "of": {"face": "(1 0 0)", "termination": "half a plane of Co, with VAl at 1.43 Å beneath it as cut"}, "method": {"name": "r²SCAN on a slab", "program": "dft", "known_error": "In our r²SCAN tests on four faces of Fe and Ni, work functions were 0.25 to 1.0 eV too low, and Fe's mean surface energy matched measurement; other magnets' are untested."}, "notes": ["Those differ slightly, which adds to the error of any difference between the runs, and can by itself fail a check.", "The slab was started in the crystal's magnetic order, and no other was tried at the face.", "The surface stress is rough: in our test on one face of a metal, it went from 0.8 to 1.9 N/m with the mesh and the thickness.", "The moments are sizes, for each element's outermost atoms, however deep those lie. Each is within a sphere whose radius is about 0.4 of its atom's shortest bond, so a change in that bond at the face changes the value by that alone.", "The cut leaves half of one plane on each side, and a face that ends in a whole plane can have very different values.", "The cut breaks 24.5 Co–Al (2.48 Å), 24.5 Co–Co (2.86 Å), 24.5 Co–V (2.48 Å) and 12.2 V–Al (2.86 Å) bonds per nm², for the two new faces together.", "The slab is bare and stoichiometric. A learned potential (PET-OMat) chose its cut and starting positions, from which r²SCAN relaxed it. A reconstruction may have been missed, and no other thickness was tried.", "The remaining notes are on the crystal's structure and ground state.", "r²SCAN can give a metal moments that are too large, or that the real one lacks, and can choose the wrong order."], "structure": {"cell": {"a": 5.72}, "sites": [["Co", "8c", 0.25, 0.25, 0.25], ["V", "4a", 0, 0, 0], ["Al", "4b", 0.5, 0.5, 0.5]], "relaxed_in": "r²SCAN", "starting_structure": "a calculated one from the Materials Project", "slab": {"atoms": 32, "thickness_A": 11.4, "surface_cell": {"a": 5.72, "b": 5.72, "gamma": 90.0}}}, "values": {"surface_energy_J_per_m2": 3.3, "work_function_eV": 4.3, "tensile_surface_stress_averaged_over_directions_N_per_m": 2.7, "outer_atoms_move_out_from_slab_middle_A": {"Co": -0.19}, "moment_within_spheres_of_topmost_atoms_μB": {"Co": 0.95}, "their_moment_within_spheres_in_the_crystal_μB": {"Co": 1.12}}, "ground_state": {"method": "r²SCAN", "program": "dft", "energy_above_hull_meV_per_atom": 0, "magnetic_order": "ferromagnetic"}, "notes_on_the_results": {"notes": ["Another cut of this face gives 3.01 J/m², as the mean of its two sides."]}, "run_times": {"this_property": ["The learned potential PET-OMat, first guess at the structure, which DFT may not use (4 atoms): 13 s on 4 vCPUs (AMD EPYC).", "The learned potential PET-OMat, screening and relaxations of candidate slabs, 3 runs (at most 96 atoms): from 17 s (1 face) to 42 s (7 faces) on 16 vCPUs (Intel Xeon), summing to 79 s.", "r²SCAN relaxation in a fixed cell, 4 runs (spin-polarised, cell with vacuum): from 22 s (16 atoms, 81 k-points, 5 steps) to 3.0 min (32 atoms, 54 k-points, 7 steps) on 16 vCPUs (AMD EPYC), summing to 5.2 min.", "r²SCAN single point, 7 runs (spin-polarised): from 26 s (16 atoms, 196 k-points, cell with vacuum) to 3.7 min (32 atoms, 112 k-points, cell with vacuum) on 16 vCPUs (AMD EPYC), summing to 11 min.", "r²SCAN single point, 3 runs (4 atoms, spin-polarised): from 56 s (3,920 k-points) to 2.2 min (4,620 k-points) on 4 vCPUs (AMD EPYC), summing to 4.3 min.", "r²SCAN relaxation in a fixed cell, with its SCF unconverged, 2 runs (spin-polarised, cell with vacuum): 6.4 min (16 atoms, 81 k-points, 2 steps) and 17 min (32 atoms, 54 k-points) on 16 vCPUs (AMD EPYC).", "r²SCAN relaxation in a fixed cell (16 atoms, 81 k-points, spin-polarised, cell with vacuum, 6 steps): 6.5 min on 16 vCPUs (AMD EPYC).", "r²SCAN relaxation in a fixed cell (32 atoms, 54 k-points, spin-polarised, cell with vacuum, 10 steps): 85 min on 32 vCPUs (AMD EPYC).", "r²SCAN single point (16 atoms, 196 k-points, spin-polarised, cell with vacuum): 78 s on 16 vCPUs (AMD EPYC).", "Together these used 58 vCPU-hours.", "These runs were for 6 cuts of its faces together."]}}